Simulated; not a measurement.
{"material": "monolayer MoSe₂ on Au(110)", "family": "contacts to monolayer semiconductors", "design": {"channel": "MoSe2", "contact": "Au", "face": "(110)"}, "system": "monolayer MoSe₂ on Au(110)", "channel": "MoSe₂", "contact": "Au", "contact_structure": "fcc", "contact_face": "(110)", "method": "One unstrained sheet on a slab of the contact, relaxed in r²SCAN+rVV10 by our DFT code, with 0.1 eV of Gaussian smearing, from a structure that the learned potential PET-MAD had chosen and relaxed. The Fermi level and the electrostatic potential are from r²SCAN+rVV10 single points in our DFT code. The work of separation is from r²SCAN+rVV10 single points on the whole and its two parts, in our DFT code. The free sheet's HSE06 band edges, from our DFT code, with corrections for spin–orbit coupling and the k-mesh from r²SCAN+rVV10 in VASP 6.6.1 (our patched build), are placed by the electrostatic potential at the sheet's innermost atoms. The values are the cells' weighted mean. The sheet can shift the work function even of this contact's underside, so that is taken from a single point on each bare slab, with the contact's atoms left in place, in r²SCAN+rVV10 in our DFT code. The change in the vacuum level is counted from that bare underside too, so it includes any change that the sheet makes by moving the contact's top atoms.", "check_against_measurements": {"summary": "Against published spectra of 18 monolayers on clean conductors (such as those of Bruix et al.), hole barriers were 0.20 eV off (root mean square, and 0.64 at worst), and the change from one channel to another 0.13 eV off, while three monolayer transistors' electron barriers (Xing et al. and Liu et al.) were 0.16 to 0.63 eV under the calculated ones. The change from one contact to another is much less sure: in those spectra it was 0.23 eV off, no better than predicting no change (0.20), and in devices, mostly of thicker flakes that were calculated as one sheet, it was 0.34 eV off against 0.42, a gain that rests on one laboratory's series, with only 5 of 14 large calculated changes measured at half their size or more. One more measured contact gave no result, as its relaxation didn't settle. A later comparison, with one spectrum each of MoSSe, WSSe, PtTe₂, phosphorene, arsenene and PbI₂ (such as that of Sakano et al.), was worse: their hole barriers were 0.38 eV off (0.73 for phosphorene), and a change of channel 0.41 eV, against 0.73 for predicting none. Beyond those, only the dichalcogenides of Mo and W, PtSe₂, InSe and GaSe were compared. The other properties, the metallic compounds and most of the other contacts weren't.", "properties": {"electron barrier": {"bar": "missed, with an error of 0.23 eV in a change of contact in spectra, against 0.20 for predicting no change, though it met the bar in devices and, over all the spectra, for a change of channel", "least_change_taken_as_resolved": "0.45 eV"}, "hole barrier": {"bar": "missed, with an error of 0.23 eV in a change of contact in spectra, against 0.20 for predicting no change, though it met the bar in devices and, over all the spectra, for a change of channel", "least_change_taken_as_resolved": "0.45 eV"}}, "failed": {"a barrier's change between two contacts, against spectra": "an error in a change of 0.23 eV, against a bar of 0.40 and 0.20 for predicting no change, though it beat that against devices"}}, "limits": "This is an ideal, clean and static contact to an undoped sheet, unlike a metal that is evaporated straight onto one. The free sheet's edges are moved rigidly, which leaves out the contact's screening of the gap and the mixing of their states. Barriers read from transistors can be far lower. Only pure Fe, Co and Ni have spin, and no charge density wave is looked for, though a contact's free top layer can relax into one. A thin slab's work function and the change in its vacuum level swing with its thickness, and the sheet can settle differently on each slab. Here the two slabs' changes are 0.26 eV apart (5.2% of the work function).", "caution": "Some of these results are doubtful; see the notes after them.", "definitions": "The electron barrier is the sheet's conduction edge less the Fermi level, and the hole barrier the Fermi level less its valence edge. The spacing is between the two facing planes of atoms. The work of separation parts the two without letting either relax.", "free_sheet": {"structure": "2H", "lattice_A": [3.304, 3.304], "ionisation_energy_eV": 5.622, "electron_affinity_eV": 3.817}, "values": {"electron_barrier_eV": 0.57, "hole_barrier_eV": 1.235, "work_function_of_slab_underside_eV": 5.043, "vacuum_level_change_on_adding_sheet_eV": -0.666, "rigid_work_of_separation_J_per_m2": 0.819, "spacing_between_outer_planes_A": 2.558}, "cells": [{"contact_thickness": "6 planes", "contact_strains": [0.0072, -0.0131], "area_A2": 47.26, "weight": 0.5, "values": {"electron_barrier_eV": 0.462, "hole_barrier_eV": 1.343, "work_function_of_slab_underside_eV": 5.061, "vacuum_level_change_on_adding_sheet_eV": -0.797, "rigid_work_of_separation_J_per_m2": 0.819, "spacing_between_outer_planes_A": 2.54}, "largest_force_eV_per_A": 0.018, "structure_from_learned_potential": {"cell_A": [[0.0, 5.722, 0.0], [-8.259, -2.861, 0.0], [0.0, 0.0, 27.163]], "symbols": ["Mo", "Se", "Se", "Mo", "Se", "Se", "Mo", "Se", "Se", "Mo", "Se", "Se", "Mo", "Se", "Se", "Au", "Au", "Au", "Au", "Au", "Au", "Au", "Au", "Au", "Au", "Au", "Au", "Au", "Au", "Au", "Au", "Au", "Au", "Au", "Au", "Au", "Au", "Au", "Au"], "positions_A": [[-6.626, 3.912, 18.488], [-6.629, 5.808, 20.163], [-6.647, 5.814, 16.839], [-3.326, 3.906, 18.498], [-3.328, 5.816, 20.159], [-3.347, 5.805, 16.845], [-4.985, 6.767, 18.497], [-4.983, 8.677, 20.159], [-4.961, 8.666, 16.845], [-0.026, 3.901, 18.508], [-0.026, 5.822, 20.155], [-0.025, 5.805, 16.864], [-1.684, 6.772, 18.488], [-1.682, 8.669, 20.163], [-1.663, 8.676, 16.841], [-0.002, -0.002, 14.271], [-4.105, -0.001, 14.252], [-0.003, 2.857, 14.239], [-4.159, 2.86, 14.252], [-6.2, 1.427, 12.904], [-2.063, 4.288, 12.905], [-6.195, -1.422, 12.902], [-2.067, 1.44, 12.902], [-4.13, 0.0, 11.358], [0.0, 2.861, 11.358], [-4.13, 2.861, 11.358], [0.0, 5.722, 11.358], [-2.065, 4.292, 9.892], [-6.194, -1.43, 9.892], [-2.065, 1.43, 9.892], [-6.194, 1.43, 9.892], [0.0, 2.861, 8.298], [-4.13, 2.861, 8.298], [0.0, 0.0, 8.298], [-4.13, 0.0, 8.298], [-6.194, -1.43, 7.0], [-2.065, 1.43, 7.0], [-6.194, 1.43, 7.0], [-2.065, 4.292, 7.0]]}, "structure_after_dft": {"cell_A": [[0.0, 5.722, 0.0], [-8.259, -2.861, 0.0], [0.0, 0.0, 27.163]], "symbols": ["Mo", "Se", "Se", "Mo", "Se", "Se", "Mo", "Se", "Se", "Mo", "Se", "Se", "Mo", "Se", "Se", "Au", "Au", "Au", "Au", "Au", "Au", "Au", "Au", "Au", "Au", "Au", "Au", "Au", "Au", "Au", "Au", "Au", "Au", "Au", "Au", "Au", "Au", "Au", "Au"], "positions_A": [[-6.621, 3.918, 18.408], [-6.63, 5.81, 20.08], [-6.644, 5.814, 16.736], [-3.317, 3.9, 18.417], [-3.327, 5.816, 20.067], [-3.346, 5.805, 16.756], [-4.988, 6.762, 18.416], [-4.978, 8.676, 20.069], [-4.957, 8.666, 16.755], [-0.023, 3.89, 18.421], [-0.023, 5.821, 20.059], [-0.022, 5.804, 16.775], [-1.682, 6.78, 18.408], [-1.676, 8.67, 20.081], [-1.661, 8.675, 16.737], [-0.0, 0.004, 14.201], [-4.113, 0.002, 14.21], [0.001, 2.858, 14.225], [-4.147, 2.863, 14.21], [-6.199, 1.425, 12.922], [-2.06, 4.285, 12.923], [-6.192, -1.417, 12.913], [-2.068, 1.445, 12.914], [-4.13, 0.0, 11.372], [0.0, 2.861, 11.372], [-4.13, 2.861, 11.372], [0.0, 5.722, 11.372], [-2.065, 4.292, 9.982], [-6.194, -1.43, 9.982], [-2.065, 1.43, 9.982], [-6.194, 1.43, 9.982], [0.0, 2.861, 8.407], [-4.13, 2.861, 8.407], [0.0, 0.0, 8.407], [-4.13, 0.0, 8.407], [-6.194, -1.43, 7.135], [-2.065, 1.43, 7.135], [-6.194, 1.43, 7.135], [-2.065, 4.292, 7.135]]}}, {"contact_thickness": "7 planes", "contact_strains": [0.0072, -0.0131], "area_A2": 47.26, "weight": 0.5, "values": {"electron_barrier_eV": 0.678, "hole_barrier_eV": 1.127, "work_function_of_slab_underside_eV": 5.025, "vacuum_level_change_on_adding_sheet_eV": -0.534, "rigid_work_of_separation_J_per_m2": 0.819, "spacing_between_outer_planes_A": 2.576}, "largest_force_eV_per_A": 0.008, "structure_from_learned_potential": {"cell_A": [[0.0, 5.722, 0.0], [-8.259, -2.861, 0.0], [0.0, 0.0, 28.629]], "symbols": ["Mo", "Se", "Se", "Mo", "Se", "Se", "Mo", "Se", "Se", "Mo", "Se", "Se", "Mo", "Se", "Se", "Au", "Au", "Au", "Au", "Au", "Au", "Au", "Au", "Au", "Au", "Au", "Au", "Au", "Au", "Au", "Au", "Au", "Au", "Au", "Au", "Au", "Au", "Au", "Au", "Au", "Au", "Au", "Au"], "positions_A": [[-6.626, 3.91, 19.953], [-6.63, 5.807, 21.629], [-6.647, 5.813, 18.304], [-3.326, 3.904, 19.963], [-3.329, 5.815, 21.624], [-3.348, 5.804, 18.31], [-4.986, 6.765, 19.962], [-4.983, 8.676, 21.624], [-4.961, 8.665, 18.31], [-0.026, 3.899, 19.973], [-0.026, 5.821, 21.62], [-0.025, 5.804, 18.33], [-1.684, 6.771, 19.953], [-1.682, 8.667, 21.629], [-1.662, 8.675, 18.306], [-0.002, -0.003, 15.741], [-4.103, -0.001, 15.722], [-0.003, 2.856, 15.714], [-4.163, 2.86, 15.722], [-6.2, 1.425, 14.377], [-2.063, 4.285, 14.377], [-6.196, -1.423, 14.374], [-2.067, 1.439, 14.374], [-4.13, 0.0, 12.847], [0.0, 2.861, 12.847], [-4.13, 2.861, 12.847], [0.0, 5.722, 12.847], [-2.065, 4.292, 11.328], [-6.194, -1.43, 11.328], [-2.065, 1.43, 11.328], [-6.194, 1.43, 11.328], [0.0, 2.861, 9.892], [-4.13, 2.861, 9.892], [0.0, 0.0, 9.892], [-4.13, 0.0, 9.892], [-6.194, -1.43, 8.274], [-2.065, 1.43, 8.274], [-6.194, 1.43, 8.274], [-2.065, 4.292, 8.274], [-4.13, 2.861, 7.0], [0.0, 0.0, 7.0], [-4.13, 0.0, 7.0], [0.0, 2.861, 7.0]]}, "structure_after_dft": {"cell_A": [[0.0, 5.722, 0.0], [-8.259, -2.861, 0.0], [0.0, 0.0, 28.629]], "symbols": ["Mo", "Se", "Se", "Mo", "Se", "Se", "Mo", "Se", "Se", "Mo", "Se", "Se", "Mo", "Se", "Se", "Au", "Au", "Au", "Au", "Au", "Au", "Au", "Au", "Au", "Au", "Au", "Au", "Au", "Au", "Au", "Au", "Au", "Au", "Au", "Au", "Au", "Au", "Au", "Au", "Au", "Au", "Au", "Au"], "positions_A": [[-6.621, 3.915, 19.925], [-6.63, 5.807, 21.595], [-6.644, 5.811, 18.254], [-3.316, 3.898, 19.931], [-3.328, 5.812, 21.582], [-3.344, 5.804, 18.268], [-4.99, 6.76, 19.931], [-4.977, 8.673, 21.583], [-4.96, 8.664, 18.267], [-0.023, 3.889, 19.937], [-0.023, 5.817, 21.575], [-0.022, 5.802, 18.285], [-1.683, 6.776, 19.924], [-1.675, 8.668, 21.596], [-1.662, 8.672, 18.254], [-0.0, 0.005, 15.682], [-4.115, 0.003, 15.689], [0.002, 2.859, 15.696], [-4.143, 2.864, 15.69], [-6.197, 1.427, 14.364], [-2.062, 4.287, 14.365], [-6.19, -1.417, 14.355], [-2.068, 1.445, 14.355], [-4.13, 0.0, 12.84], [0.0, 2.861, 12.84], [-4.13, 2.861, 12.84], [0.0, 5.722, 12.84], [-2.065, 4.292, 11.356], [-6.194, -1.43, 11.356], [-2.065, 1.43, 11.356], [-6.194, 1.43, 11.356], [0.0, 2.861, 9.938], [-4.13, 2.861, 9.938], [0.0, 0.0, 9.938], [-4.13, 0.0, 9.938], [-6.194, -1.43, 8.345], [-2.065, 1.43, 8.345], [-6.194, 1.43, 8.345], [-2.065, 4.292, 8.345], [-4.13, 2.861, 7.073], [0.0, 0.0, 7.073], [-4.13, 0.0, 7.073], [0.0, 2.861, 7.073]]}}], "notes_on_the_results": {"notes": ["some of the sheet's atoms lie about a bond's length from the contact's, so mixed states may lie in its gap"]}, "run_times": ["starting structure from the learned potential PET-MAD, 2 runs (39 to 43 atoms): 28 to 36 s each on 16 vCPUs (AMD EPYC, Intel Xeon).", "r²SCAN+rVV10 relaxation in our DFT code, 2 runs (39 to 43 atoms): 142 to 151 s each on 16 vCPUs (AMD EPYC).", "r²SCAN+rVV10 single point in our DFT code, 2 runs (39 to 43 atoms): 121 to 193 s each on 16 vCPUs (AMD EPYC).", "r²SCAN+rVV10 single points on the whole and its two parts in our DFT code (39 atoms): 86 s on 16 vCPUs (AMD EPYC).", "r²SCAN+rVV10 single points on the whole and its two parts in our DFT code (43 atoms): 336 s on 16 vCPUs (AMD EPYC).", "single point in r²SCAN+rVV10, in our DFT code, 2 runs (24 to 28 atoms): 53 to 103 s each on 8 vCPUs (AMD EPYC, Intel Xeon)."]}